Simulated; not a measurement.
{"formula": "CaNi5", "space_group": "P6/mmm", "property": "phonon-limited electrical resistivity", "method": {"name": "An attempt at harmonic phonons and their coupling to each spin's electrons by linear response in PBEsol, without spin–orbit coupling", "program": "dft", "known_error": "It leaves out magnons and disorder of the spins, and in our tests it gave 0.24 to 0.79 times the measured resistivities of seven magnets that are ordered at 300 K, and Fe's current a polarisation of 21%, against 77% measured in a film (arXiv:2412.20531)."}, "notes": ["It's in PBEsol since we don't run r²SCAN's linear response on magnets.", "The remaining notes are on the crystal's structure and ground state.", "r²SCAN can give a metal moments that are too large, or that the real one lacks, and can choose the wrong order."], "values": {"resistivity_300K_microohm_cm": null}, "structure": {"cell": {"a": 4.885, "c": 3.887}, "sites": [["Ca", "1a", 0, 0, 0], ["Ni", "2c", "1/3", "2/3", 0], ["Ni", "3g", 0.5, 0, 0.5]], "relaxed_in": "r²SCAN", "starting_structure": "a calculated one from the Materials Project"}, "ground_state": {"method": "r²SCAN", "program": "dft", "energy_above_hull_meV_per_atom": 1, "magnetic_order": "ferromagnetic"}, "notes_on_the_results": {"notes": ["No value is given. Its phonons are real at the calculated wavevectors but come out imaginary between them, which can be a sign of a nearly unstable crystal, or only of interpolating a magnet's phonons. One such is 3.9i meV, at q = (0.5, 0, 0.5) in the reciprocal axes of the cell that is given, which may be a real instability or the interpolation's fault. There were 3 runs, in which the phonons' mesh, the k-points and the Fermi surface's mesh stood for supercells of the following widths. At 12, 35 and 85 Å, some phonons came out imaginary between the calculated wavevectors. At 15, 29 and 116 Å, the same happened. At 19, 39 and 116 Å, the same happened. No larger mesh was tried, by our limits on a calculation's memory and time. For the linear response, the crystal was first relaxed again in PBEsol, where its volume is 1.7% smaller. The moments within its atoms' spheres are 26% below the ground state's, and its net moment is 2.05 μB per formula unit, against the ground state's 2.59."]}, "run_times": {"this_property": ["PBEsol single point, 2 runs (6 atoms, spin-polarised): 6 s (150 k-points) and 12 s (1,300 k-points) on 4 vCPUs (AMD EPYC).", "PBEsol relaxation (6 atoms, 640 k-points, spin-polarised, 6 steps): 13 s on 4 vCPUs (AMD EPYC).", "PBEsol DFPT electron–phonon coupling with its ground state and Boltzmann resistivity, stopped early after an imaginary phonon, 3 runs (6 atoms, spin-polarised): from 17 min (288 k-points, 36-point q-mesh) to 49 min (640 k-points, 80-point q-mesh) on 60 vCPUs (Intel Xeon), summing to 92 min.", "Together these used 92 vCPU-hours."]}}